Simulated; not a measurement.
{"formula": "ZrIr5P", "space_group": "P4/mmm", "property": "relaxed structure and formation energy", "method": {"name": "r²SCAN", "program": "our DFT code", "known_error": "On alloys and other crystals with few anions or none in our tests, it missed measured formation enthalpies by 0.05 eV per atom and volumes by 1.5% on average. Its competing phases and elements may have used any of our builds. Put on one zero, their energies agreed within 0.13 meV per atom in nine of ten, but about one magnetic run in fifty ended in another state."}, "notes": ["A learned potential took the relaxation's first steps, and DFT finished it. No distortion of lower symmetry was looked for, except any that an order of spins or orbitals brings, so the crystal may be unstable against one.", "The values with spin–orbit coupling rest on a further run, with no atom moved. All the others leave it out. In our tests on six compounds, our DFT code and VASP differed by 0.01 eV per atom on average in the coupling's effect on the formation energy.", "The hull is built from a list of measured and predicted phases of these elements, in the same method. Most of those were relaxed by a learned potential and then loosely by DFT, which in a few left the potential's cell as it was.", "In our tests the cohesive energies of 22 transition metals missed by 0.4 eV per atom on average, and a compound carries its elements' errors in proportion.", "The states at the Fermi level are averaged over about 0.1 eV.", "A label such as Ir1 counts that element's sites, in the structure's order.", "The formation energy is relative to ω-Zr (lower in r²SCAN than its usual form), fcc Ir and black P (measured enthalpies usually start from red P or else from white P, which lies higher).", "Our list of phases has no other structure of this formula, so none was compared."], "structure": {"cell": {"a": 3.955, "c": 6.723}, "sites": [["Zr", "1a", 0, 0, 0], ["Ir", "1c", 0.5, 0.5, 0], ["Ir", "4i", 0, 0.5, 0.2948], ["P", "1d", 0.5, 0.5, 0.5]], "relaxed_in": "r²SCAN", "before_relaxation": {"source": "a calculated one from the Alexandria database", "space_group": "P4/mmm", "cell": {"a": 3.985, "c": 6.778}, "sites": [["Zr", "1a", 0, 0, 0], ["Ir", "1c", 0.5, 0.5, 0], ["Ir", "4i", 0, 0.5, 0.2949], ["P", "1d", 0.5, 0.5, 0.5]]}}, "values": {"formation_energy_eV_per_atom": -0.661, "energy_above_hull_meV_per_atom": 1, "cohesive_energy_eV_per_atom": 7.05, "band_gap_eV": 0.0, "states_at_fermi_level_per_eV_per_atom": 0.42, "unenhanced_sommerfeld_coefficient_mJ_per_K2_per_mol_of_atoms": 0.99, "density_g_per_cm3": 17.11, "volume_Å3_per_atom": 15.02, "magnetic_order": "none", "formation_energy_with_spin_orbit_eV_per_atom": -0.638, "band_gap_with_spin_orbit_eV": 0.0, "states_at_fermi_level_with_spin_orbit_per_eV_per_atom": 0.45, "dimensions_of_bonding": 3, "is_polar": false, "nearest_neighbours_Å": {"Ir–P": 2.41, "Zr–Ir": 2.8}, "neighbours": {"Zr": "12 Ir at 2.80 Å [cuboctahedron]", "Ir1": "4 Zr at 2.80 Å and 8 Ir at 2.80 Å [cuboctahedron]", "Ir2": "2 P at 2.41 Å (110° apart), 7 Ir (1 at 2.76 and 6 at 2.80 Å) and 2 Zr at 2.80 Å", "P": "8 Ir at 2.41 Å [PIr₈ cube]"}, "shortest_distances_of_other_pairs_Å": {"Zr–Zr": 3.95}, "lowest_mixture_of_other_formulas": [{"formula": "ZrIr3", "space_group": "Pm-3m", "share_of_atoms": 0.571, "formation_energy_eV_per_atom": -0.802, "structure_is_from": "the Materials Project"}, {"formula": "Ir2P", "space_group": "Fm-3m", "share_of_atoms": 0.429, "formation_energy_eV_per_atom": -0.475, "structure_is_from": "the Materials Project"}], "energy_above_that_mixture_meV_per_atom": 1}, "notes_on_the_results": {"notes": ["No lower state came from starting with parallel spins."]}, "run_times": {"relaxation_and_ground_state": ["The learned potential PET-MAD, first guess at the structure, which DFT may not use (7 atoms): 9 s on 4 vCPUs (Intel Xeon).", "Our DFT code, r²SCAN single point, 5 runs (7 atoms): from 8 s (96 k-points, spin-polarised) to 12 s (294 k-points, spin-polarised, light settings) on 4 vCPUs (AMD EPYC), summing to 47 s.", "Our DFT code, r²SCAN relaxation (7 atoms, 384 k-points, 6 steps): 16 s on 4 vCPUs (AMD EPYC).", "Our DFT code, r²SCAN relaxation (7 atoms, 810 k-points, 4 steps): 8 s on 16 vCPUs (AMD EPYC).", "Our DFT code, r²SCAN single point with band energies (7 atoms, 392 k-points, bands at 205 k-points): 18 s on 4 vCPUs (AMD EPYC).", "Our DFT code, r²SCAN single point with density of states (7 atoms, 216 k-points, 1,728-point k-mesh for the density of states): 16 s on 4 vCPUs (AMD EPYC).", "Our DFT code, r²SCAN+SOC single point with density of states (7 atoms, 216 k-points, 1,728-point k-mesh for the density of states): 19 s on 16 vCPUs (AMD EPYC).", "Together these used 14 vCPU-minutes."]}}